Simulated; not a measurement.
{"formula": "Rb3HoY2Te6", "space_group": "C2/m", "property": "band gap", "method": {"name": "HSE06, without phonons or spin–orbit coupling, but for the values that name the coupling", "program": "our DFT code", "known_error": "In our tests on six semiconductors with 4f electrons in the core, HSE06's gap was narrower than the measured one, mostly an edge of absorption, by 0.35 eV on average and by up to 0.6."}, "notes": ["HSE06's band edges were sought on its k-mesh, at points where the ground state's bands lie at or near their edges, and where its own levels pointed to a narrower gap. So a place that symmetry doesn't fix is usually taken from those bands, and is only rough.", "Real 4f levels can lie within the gap, and absorb light below it.", "Coordinates of k are in the reciprocal axes of the conventional cell.", "The remaining notes are on the crystal's structure and ground state.", "Ho is calculated as trivalent, with its 4f electrons held in the core, so their moment and levels are left out. Its PAW file is pslibrary's, regenerated with an added f projector that was set by agreement with VASP.", "The ground state's values with spin–orbit coupling are our DFT code's without it, plus the changes that VASP finds in r²SCAN, since our DFT code can't add it with our PAW files that hold 4f electrons in the core."], "caution": "The crystal's structure or ground state is in some doubt; see the notes after the results.", "values": {"band_gap_eV": 1.99, "gap_type": "indirect", "valence_top_at": "Γ", "conduction_bottom_at": "zone-boundary point k = (0.5, 0.5, −0.5)", "least_direct_gap_eV": 2.66, "least_direct_gap_at": "near k = (0, 0.83, 0)", "band_gap_with_spin_orbit_eV": 1.7, "least_direct_gap_with_spin_orbit_eV": 2.54}, "structure": {"cell": {"a": 7.758, "b": 13.437, "c": 8.82, "beta": 107.05}, "sites": [["Rb", "2a", 0, 0, 0], ["Rb", "4g", 0, 0.3328, 0], ["Ho", "2d", 0, 0.5, 0.5], ["Y", "4h", 0, 0.1666, 0.5], ["Te", "4i", 0.2356, 0, 0.7018], ["Te", "8j", 0.233, 0.3342, 0.7015]], "relaxed_in": "r²SCAN+rVV10", "starting_structure": "a calculated one from the Alexandria database"}, "ground_state": {"method": "r²SCAN+rVV10", "program": "our DFT code", "energy_above_hull_meV_per_atom": 0, "band_gap_eV": 1.61, "band_gap_with_spin_orbit_eV": 1.32, "magnetic_order_without_4f_moments": "none"}, "notes_on_the_results": {"notes": ["The gap with spin–orbit coupling is HSE06's, less the 0.29 eV that the coupling takes from the gap in VASP's r²SCAN on this structure. That is only an estimate, and may be too wide, since VASP's band edges weren't searched for. The least direct gap with it is estimated in the same way. The coupling can't be added in our DFT code, since our PAW files with 4f electrons in the core are only scalar-relativistic.", "The remaining notes are on the crystal's structure and ground state.", "The ground state's band edges weren't searched for again with spin–orbit coupling, so its gap with that may be too wide."]}, "run_times": {"this_property": ["Our DFT code, HSE06 single point with band energies (12 atoms, 3×3×3 k-mesh, bands at 9 k-points): 4.6 min on 16 vCPUs (Intel Xeon)."]}}